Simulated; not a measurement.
{"formula": "MgWO4", "space_group": "P2/c", "property": "barrier to an ion's migration", "of": {"ion": "Mg", "charge": 2, "mechanism": "vacancy", "path": "the easiest"}, "method": {"name": "r²SCAN in a supercell, on paths from nudged elastic bands in the learned potential PET-MAD", "program": "The DFT code, with UPET 0.3.1 and ASE 3.30 for the paths", "known_error": "For doubly charged ions in crystals without moments we have compared only four barriers with measurements, which plain r²SCAN missed by 0.1 to 0.3 eV, three of them too low."}, "notes": ["The barrier is the least energy, above the lowest form of one isolated vacancy, at which the hops that were found join into an endless path. The energy to make the vacancy, its binding to other defects, and zero-point motion are left out.", "The supercell has 48 atoms and repeats every 8.8 Å, with the crystal's lattice held. The vacancy is made by removing Mg²⁺, against a uniform background charge, so no polaron goes with it.", "The potential's own values and the size corrections come from structures that the learned potential PET-MAD relaxed and DFT didn't. The potential was trained on r²SCAN, and has no notion of charge.", "Each energy has its own size correction, for the strain between the defect and its periodic copies, which the potential finds in a cell of 288 atoms. By a sum over point charges, the charge's interaction with its copies makes the barrier too high by about 1.0 eV divided by the static permittivity, which wasn't calculated.", "Fixed settings of the search for hops, unless a run says otherwise: BFGS relaxes the defect's forms to 0.015 eV/Å or for 150 steps, whichever comes first. A band starts with 5 to 9 images between its ends, and has springs of 1 eV/Å² and the improved tangent. FIRE moves it to 0.3 eV/Å or for 25 steps, and then, with its top image climbing and looser limits for the others, to 0.04 eV/Å or for 80 steps. A band that passes a resting place is split there. A top image that hasn't settled is then moved on its own, by BFGS. A hop is given up if its ends relax to other places, if over 0.12 eV/Å is left on its top image, or if an atom jumps over 2.2 Å between images. In a larger cell BFGS relaxes each form and saddle to 0.01 eV/Å or for 110 steps, with a saddle kept from moving along its band. Any band still running 120 minutes into the search is stopped, and so is any relaxation at 180 minutes.", "Fixed settings of DFT's correction of a hop: it takes up to 10 quasi-Newton steps, which start from the potential's force constants and move no atom over 0.2 Å. They end once the next is predicted to change the energy by under 0.02 eV, or 0.06 after the last that is allowed, and that change is added. A saddle whose first forces reach 0.15 eV/Å (rms) is also tested by a step off it.", "The values leave out spin–orbit coupling.", "The remaining notes are on the crystal's structure and ground state.", "In a wide-gap oxide of Ti, V, Nb, Ta, Mo or W, the gap in r²SCAN is typically 0 to 15% below the measured edge of absorption, by our tests."], "caution": "Some of these results are doubtful; see the notes after them.", "values": {"barrier_eV": 1.63, "path_crosses_the_crystal": "along c", "hops_calculated_in_DFT": [{"between": "two Mg sites", "length_Å": 3.14, "direction": "in the bc plane", "saddle_above_the_lowest_form_eV": 1.63}], "neighbours_of_the_moving_ion": {"at_the_limiting_saddle": "3 O at 1.81 to 1.94 Å", "nearest_other_atom_there": "O at 2.37 Å", "nearest_O_there_had_they_not_moved": "1.47 to 1.89 Å", "nearest_O_when_it_is_on_its_lattice_site": "6 at 2.05 to 2.16 Å"}, "size_correction_in_the_barrier_eV": -0.28, "by_the_learned_potential_alone": {"barrier_eV": 1.51, "energies_along_the_limiting_hop_without_size_correction_eV": [0.0, 0.37, 1.27, 1.78, 1.38, 0.44, 0.0], "limiting_hop_bows_by_Å": 0.4}}, "structure": {"cell": {"a": 4.685, "b": 5.687, "c": 4.923, "beta": 90.5}, "sites": [["Mg", "2e", 0, 0.1712, 0.25], ["W", "2f", 0.5, 0.6827, 0.25], ["O", "4g", 0.243, 0.1229, 0.5995], ["O", "4g", 0.284, 0.3925, 0.0634]], "relaxed_in": "r²SCAN", "starting_structure": "a measured one from the Crystallography Open Database"}, "ground_state": {"method": "r²SCAN", "program": "dft", "energy_above_hull_meV_per_atom": 0, "magnetic_order": "none"}, "notes_on_the_results": {"notes": ["On the potential's vacancy and saddle, r²SCAN found forces of 0.20 eV/Å (rms). Relaxing them in r²SCAN moved atoms by up to 0.08 Å. That took 1 step for the vacancy and 1 step for the saddle.", "By the potential alone, on structures that it relaxed and with its size corrections, joining hops into one network in the ac plane takes 0.38 eV more than its own easiest path.", "Joining hops into one network in all three directions takes 2.28 eV, by a calculation that rests partly on structures which only the potential relaxed.", "In the supercell the potential has 1.78 eV for the saddle that limits its own easiest path, and on the same structures, with no atom moved, a second potential, PET-OMat, has 1.98 eV.", "The search follows a limited number of forms and hops, and can miss a lower path. Of 7 candidate hops, 5 were followed to a saddle.", "The remaining notes are on the crystal's structure and ground state.", "Only estimates put some other structures of this formula higher, so one may still be lower. They rest partly on a stored DFT result in the DFT code's r²SCAN, and partly on a structure that a learned potential relaxed, and DFT didn't."]}, "run_times": {"this_property": ["The learned potential PET-MAD, relaxations and nudged elastic bands for a vacancy's hops (47 atoms, at least 5 paths, minima and saddles relaxed again with 287 atoms): 9.2 min on 16 vCPUs (AMD EPYC).", "The learned potential PET-MAD, finite-difference Hessian to precondition DFT's steps, 2 runs (47 atoms): 53 to 59 s each on 4 vCPUs (AMD EPYC).", "r²SCAN single point, 5 runs (47 atoms, 1 k-point, charged cell): 10 to 26 s each on 4 vCPUs, summing to 89 s.", "Together these used 2.7 vCPU-hours."]}}